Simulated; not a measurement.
{"formula": "HoGaO3", "space_group": "Pnma", "property": "lattice thermal conductivity", "of": {"temperature_K": 600}, "method": {"name": "the phonons' Boltzmann equation with three-phonon, four-phonon and isotope scattering, and wave-like tunnelling between branches, on forces from r²SCAN", "program": "Our DFT code, phono3py 4.13 and FourPhonon 1.3, with our own scripts for the force constants", "known_error": "In our test of r²SCAN near 300 K on 7 crystals with such strongly damped phonons, it was typically a factor of 1.4 from the measured value, and mostly too low."}, "notes": ["The crystal is taken as perfectly ordered, and any mixing of its elements on one kind of site, as in a solid solution, would usually lower the conductivity, and greatly if their masses differ widely.", "The conductivity is a mean over directions, for the perfect lattice as it is at 0 K, whether or not that survives to this temperature.", "The force constants were fitted to the forces in 70 randomly displaced supercells, with Born charges found by perturbation theory in our DFT code with r²SCAN.", "The strongest bonds set the cubic forces' share, which says little of a loosely held atom.", "The carriers' medians are weighted by the heat that each mode carries, and that of the free path needn't be the product of the other two. These medians follow whichever modes still carry the heat, so more scattering can raise them.", "Branches are counted from the lowest at each wavevector.", "The phonons' mesh has 315 wavevectors, and a listed mode's share of the heat is that of all its equivalent wavevectors together. The modes nearest Γ also stand for the longer waves that the mesh misses, so their shares, and those of the lowest frequencies, depend on the mesh.", "Tunnelling between branches is in the conductivity, and is left out of the shares of the heat and of the medians.", "The 4f levels of Ho, which scatter phonons and hold heat in a real crystal, are left out.", "Wavevectors q are in the reciprocal axes of the conventional cell.", "Our tests of these vibrations against measurement had no crystal with a partly filled 4f shell in the core.", "The remaining notes are on the crystal's structure and ground state.", "Ho is calculated as trivalent, with its 4f electrons held in the core, so their moment and levels are left out. Its PAW file is pslibrary's, regenerated with an added f projector that was set by agreement with VASP.", "The gap in r²SCAN is usually too narrow, but the 4f levels that are left out, above all Pr's and Tb's, can really lie inside a wide gap, and make the real one narrower still."], "caution": "Some of these results are doubtful; see the notes after them.", "structure": {"cell": {"a": 5.524, "b": 7.515, "c": 5.221}, "sites": [["Ho", "4c", 0.0694, 0.25, 0.4807], ["Ga", "4a", 0, 0, 0], ["O", "4c", 0.4635, 0.25, 0.6096], ["O", "8d", 0.1958, 0.556, 0.6939]], "relaxed_in": "r²SCAN", "starting_structure": "a calculated one from the Materials Project"}, "values": {"conductivity_W_per_m_K": 3.5, "conductivity_by_axis_W_per_m_K": {"a": 3.4, "b": 3.6, "c": 3.5}, "isotopically_pure_conductivity_W_per_m_K": 3.5, "conductivity_in_100_nm_grains_W_per_m_K": 2.8, "conductivity_by_axis_within_one_100_nm_grain_W_per_m_K": {"a": 2.8, "b": 3.0, "c": 2.8}, "frequency_below_which_heat_is_carried_in_100_nm_grains_cm-1": {"50%": 77, "90%": 355}, "percent_of_heat_by_the_lowest_three_branches_in_100_nm_grains": 60, "lattice_thermal_diffusivity_mm2_per_s": 0.98, "isochoric_heat_capacity_MJ_per_m3_K": 3.57, "heat_carriers": {"median_free_path_nm": 21, "median_speed_km_per_s": 2.9, "median_lifetime_ps": 6.0, "percent_of_heat_capacity_that_carries_half_the_heat": 0.5}, "frequency_below_which_heat_is_carried_cm-1": {"50%": 66, "90%": 272}, "percent_of_heat_by_frequency_cm-1": {"0 to 50": 33, "50 to 100": 39, "100 to 150": 7, "150 to 200": 4, "200 to 250": 6, "250 to 300": 2, "300 to 350": 1, "350 to 400": 1, "400 to 450": 2, "over 450": 5}, "percent_of_heat_by_branch": {"1": 19, "2": 24, "3": 25, "4": 3, "5": 1, "6": 1, "7 to 60": 27}, "modes_that_carry_the_most_heat": [{"branch": 3, "at": "q = (0, 0, 1/9)", "equivalent_wavevectors": 2, "frequency_cm-1": 43, "speed_km_per_s": 5.9, "lifetime_ps": 26, "percent_of_heat": 6.0}, {"branch": 3, "at": "q = (1/7, 0, 0)", "equivalent_wavevectors": 2, "frequency_cm-1": 52, "speed_km_per_s": 5.6, "lifetime_ps": 14, "percent_of_heat": 3.7}, {"branch": 3, "at": "q = (0, 1/5, 0)", "equivalent_wavevectors": 2, "frequency_cm-1": 51, "speed_km_per_s": 5.3, "lifetime_ps": 12, "percent_of_heat": 3.0}, {"branch": 3, "at": "q = (1/7, 1/5, 0)", "equivalent_wavevectors": 4, "frequency_cm-1": 77, "speed_km_per_s": 5.4, "lifetime_ps": 7.0, "percent_of_heat": 3.0}, {"branch": 1, "at": "q = (1/7, 0, 1/9)", "equivalent_wavevectors": 4, "frequency_cm-1": 35, "speed_km_per_s": 2.9, "lifetime_ps": 23, "percent_of_heat": 2.7}, {"branch": 2, "at": "q = (1/7, 1/5, 1/9)", "equivalent_wavevectors": 8, "frequency_cm-1": 46, "speed_km_per_s": 3.0, "lifetime_ps": 12, "percent_of_heat": 2.6}, {"branch": 3, "at": "q = (1/7, 1/5, 1/9)", "equivalent_wavevectors": 8, "frequency_cm-1": 85, "speed_km_per_s": 4.7, "lifetime_ps": 4.7, "percent_of_heat": 2.6}, {"branch": 2, "at": "q = (1/7, 0, 0)", "equivalent_wavevectors": 2, "frequency_cm-1": 33, "speed_km_per_s": 3.8, "lifetime_ps": 21, "percent_of_heat": 2.5}], "heat_capacity_weighted_anharmonic_linewidth_percent_of_frequency": 5.0, "cubic_forces_at_classical_thermal_displacements_percent_of_harmonic": 20, "four_phonon_percent_of_heat_carrying_phonons_scattering": 14, "tunnelling_percent_of_conductivity": 21}, "ground_state": {"method": "r²SCAN", "program": "our DFT code", "energy_above_hull_meV_per_atom": 27, "magnetic_order_without_4f_moments": "none"}, "notes_on_the_results": {"notes": ["The conductivity would be 14% higher without four-phonon scattering, and unchanged in the relaxation-time approximation.", "Our own correction for the longest sound waves, which phono3py's mesh samples poorly, gives 14% of the conductivity.", "The grains' walls are taken to scatter every phonon. The conductivity in grains includes 0.72 W/(m K) of tunnelling, which was calculated again with the walls' scattering added to the modes' widths. The values by axis within one grain include tunnelling.", "Tunnelling isn't calculated again for the mean values without four-phonon scattering and with one isotope of each element, but is held at 0.72 W/(m K).", "By the fitted force constants, the lowest optical mode at Γ is 86 cm⁻¹, moving the atoms mostly along b, with 82% of its kinetic energy on Ho; and the lowest mode of the waves that double the cell, at q = (0, 1/2, 0), is 70 cm⁻¹, moving the atoms mostly along c, with 68% of its kinetic energy on Ho, 19% on Ga and 13% on O. A mode can be low because its atoms are heavy, so these shares needn't show which atom is held most loosely.", "At 600 K its phonons are strongly damped. Heat then also shifts their frequencies, which is left out, and can change the value by a third or more.", "A separate calculation of its harmonic spectrum, by frozen waves, found no imaginary mode at its own wavevectors.", "The remaining notes are on the crystal's structure and ground state.", "Learned potentials relaxed some other structures of this formula and put them higher, and DFT didn't calculate them, so one may still be lower."]}, "run_times": {"this_property": ["Drawing of randomly displaced supercells: 3 s on 4 vCPUs (AMD EPYC).", "Our DFT code, r²SCAN single point, 43 runs: from 14 s (60 atoms, 2×2×2 k-mesh) to 71 s (100 atoms, 4 k-points) on 4 vCPUs, summing to 24 min.", "Our DFT code, r²SCAN single point, 31 runs: from 7 s (60 atoms, 2×2×2 k-mesh) to 23 s (100 atoms, 6 k-points) on 16 vCPUs, summing to 6.9 min.", "Our DFT code, r²SCAN DFPT permittivity and Born charges with their ground state (20 atoms, 54 k-points, 96-point k-mesh for the field's response in a reduced basis): 2.0 min on 16 vCPUs (AMD EPYC).", "phono3py and FourPhonon, phonon Boltzmann transport with three-phonon scattering and randomly sampled four-phonon processes, after a fit of force constants to given forces (20 atoms, 315 three-phonon q-points): 5.5 min on 16 vCPUs (AMD EPYC).", "Together these used 5.5 vCPU-hours."]}}